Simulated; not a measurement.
{"title": "A matched pair for the selective deposition of HfO₂: HfCp(NMe₂)₃, with tBuCOOH as the inhibitor, on Cu(111) and on Si₃N₄", "precursor": "HfCp(NMe₂)₃ [(cyclopentadienyl)tris(dimethylamido)hafnium]", "inhibitor": "tBuCOOH [pivalic acid]", "co-reactant": "H₂O [water]", "method": "Plane-wave PAW DFT, on periodic slabs. Learned potentials quenched any glass and proposed the poses and paths, and r²SCAN+rVV10 refined the lowest, so it gives the structures, bond lengths and charges. The other functionals' energies are single points on those structures, with hybrids only where the slab has a gap. A lower pose or path may exist, and only a few sorts of first reaction were searched. On a layer those were up to three sorts at what is left of the surface, and one attack on the inhibitor.", "known_errors": "Such calculations failed our test of whether they predict a measured selectivity. A kinetic rule, which we fixed beforehand, turned their energies into a call of growth on one surface, on the other, or with no selectivity. It was right for 22 of 50 published cases (44%), where always saying “no selectivity” is right for 25. Of the 25 selective cases it got 6 and had 3 backwards, and it called 9 of the other 25 selective. Where all the functionals agreed it was right for 19 of 38. On 24 further cases it got 11, as does that same guess. This tests the slabs, the energies and that rule together, and says nothing of any one energy's accuracy. The simpler comparisons of rates that are given here weren't tested themselves, and neither they nor the methods' agreement should be read as a forecast of whether or where a film grows. Each surface is one small, ideal patch, which is taken to stay as it is. A rate is that of the most reactive site that was found, however scarce, so a face with few such sites can seem as reactive as one with many. Steps, grain boundaries, dirt, later reactions, the precursor's decomposition in the gas and the growth of nuclei are left out, so a ratio of first steps' rates isn't a film's selectivity. This method's transition states missed our check against measurements: r²SCAN+rVV10 put 18 of 19, mostly of small molecules on silicon and metals, lower against the gas than experiments do, and was off by 0.38 eV on average (76% of their mean size, or 3.7 decades in a rate at 250 °C), and rev-vdW-DF2 by 0.30 eV (59%). A second check judged r²SCAN+rVV10's mean errors by pass marks that we fixed beforehand. Its measurements are mostly of small molecules, and its desorptions mostly of weakly bound ones, near 200 K. The 55 free-energy barriers to desorption from metals were 22% off, mostly too high, which passes, but is no better than guessing one value for all (rev-vdW-DF2 was 30% off, mostly too low, and misses). Without Au and Ag r²SCAN+rVV10's error is 32%, which would miss. The 31 on bare oxides and graphite were 18% off, which passes (rev-vdW-DF2 was 29% off, and misses). The 20 prefactors of desorption were 1.5 decades off, mostly too high, which only just passes, but is no better than guessing one value for all. The 16 free-energy barriers to a first reaction on metals were 26% off, mostly too low, which misses (rev-vdW-DF2 was 26% off, mostly too low, and misses). The 14 free-energy barriers to a layer's decomposition on metals were 51% off, mostly too high, which misses, and is no better than guessing one value for all (rev-vdW-DF2 was 50% off, and misses). The worst was four times too high, in a perfect layer that left its fragments no free site, and 3 more layers gave no value. The 10 chances that a precursor reacts at a collision were 4.2 decades off, too high in 8, which misses, and is no better than guessing one value for all (rev-vdW-DF2 was 4.0 decades off, too high in 8, and misses). About half of those references are our estimates from the dose that saturates a face, whereas the calculation is for its best site. The 12 chances that H₂ or CH₄ reacts at a collision with a metal were 1.6 decades off, too high in 12, which passes (rev-vdW-DF2 was 1.0 decades off, too high in 10, and passes). The 43 full layers' densities were 27% off, which misses. On metals the outcome was right for 42 of 43 molecules that react on heating, and 18 of 27 that leave whole, which misses. Another 5 of its slowest cases hadn't ended. No rate was checked for a precursor of Mo, Ru or Hf, on a native oxide, or for any precursor on a layer. The Si₃N₄ slab isn't in its lowest form. The values here count from the slab as it was prepared, unless they say otherwise.", "definitions": "Energies are electronic ones, in eV, with no zero-point term. A binding energy, a top and a reaction energy count from the surface and the molecule apart, and are negative where they lie lower. A reaction's top is its highest saddle, or what stands in for one, and its products may lie higher still. Its barrier is that top above the whole molecule's bound state, as it's given. No barrier was searched between that state and the gas or a path's start, so the desorption barrier is taken as the binding's size. A reaction's values are those of the site where its path was followed, and its product may lie lower at another. A table of the fastest reaction's rates takes each method's own fastest at each temperature. But on a layer each reaction's way in from the gas was followed too, and gives the top where it's the harder step. A layer's loss counts from the intact layer, with any co-reactant apart. It's that of one of the better-held molecules, so a weaker one may go sooner, and the last ones later. A method that has no value for it is given r²SCAN+rVV10's in the fates. Those and the uptakes are a freshly dosed layer's, before any co-reactant. A star marks what is bound to the surface, and ·H a molecule or ligand that has taken up a hydrogen.", "rates": {"about": "Rates are by transition-state theory, from each named method's energies on r²SCAN+rVV10's structures, with a value for each temperature. The spread is the range of the methods' logarithms. rev-vdW-DF2 and optB88-vdW are close kin, so their agreement shows little. Gases are ideal, with their translation, rigid rotation, symmetry number and spin. Calculated vibrations are r²SCAN+rVV10's harmonic ones, of the whole molecule and of the surface's light atoms that it engages. A small imaginary one counts as real, and any under 50 cm⁻¹ is raised to that. Estimated vibrations come from a rule of ours, which turns a gas's rigid motions into soft vibrations and is fitted to calculated ones, so their prefactors are only typical ones. On 919 calculated states, most of them outside that fit, it misses the free energy's thermal part by 12% on average (about 13-fold in a rate at 280 °C), and by far more with bulky ligands, so it's shifted to match a like calculated state where there is one. For a bulky precursor that is bonded or reacting on an insulator's layer, that shift instead comes from fits of ours to how tightly its structure is held, made on about 4,000 calculated states. With each face left out in turn, they miss those states' thermal part by 5% on average (about threefold in a rate at 250 °C). They're less sure in the most crowded states, and at a top that is no saddle. On a conductor's layer the same fits are used, and are less sure, since they were made on insulators. They're corrected there by half of their mean miss on the clean face, for that precursor or else for others. Every site is taken to cover 0.2 nm², to match the calculated one, to ignore its neighbours and to trap each molecule that strikes it while it's empty. Desorption follows from that by detailed balance. “At once” marks a constant over kT/h, about 10¹³ s⁻¹, where this theory fails and no spread is given. A reaction's rate is how fast an unreacted site is converted for good, if that were its only reaction. A product can fall back until its by-product leaves, or until a further step uses it up, which is assumed to take a second. Only the time that a site spends unreacted is counted, so a rate can exceed that step's. A layer's group that leaves as a molecule counts as lost only once it's in the gas. An H atom that splits off an arriving molecule on a metal is assumed not to return. The rate includes the wait for a molecule, so it can't exceed the collisions, and methods that all reach that limit may still differ on the barrier. Tunnelling, other conformers and a weakly bound molecule's free gliding are left out, so the spread isn't the whole error. These are single steps on an ideal face, and not rates of growth.", "celsius": [150, 250, 350], "pressures_Pa": {"precursor": 10, "inhibitor": 100, "co-reactant": 100}}, "surfaces": {"Cu(111)": {"is": "bare Cu(111)", "work_function_eV": {"r²SCAN+rVV10": 4.93}}, "Si₃N₄": {"is": "amorphous Si₃N₄ with 4.3 NH₂ and 4.3 NH per nm²", "note": "This is one patch of 1.2 nm² of one glass, whose sites differ from each other and from other patches'. Its top has tetrahedra that share an edge, which may be unusually reactive.", "slab's_band_edges_from_the_vacuum_eV": {"r²SCAN+rVV10": {"highest_filled": -4.53, "lowest_empty": -0.76}, "HSE06-D3(BJ)": {"highest_filled": -5.15, "lowest_empty": -0.75}}}}, "precursor_on_the_clean_surfaces": {"Cu(111)": {"cell": "0.88 nm², 64 atoms before the gas, 4×4 k-points and 510 eV", "doubts": ["Some of these results are doubtful; see the notes after them."], "whole_molecule": {"held_by": "3 bonds between its N and the face's Cu and 3 bonds between its Hf and the face's Cu", "shortest_distances_Å": {"its N to the face's Cu": 2.24, "its Hf to the face's Cu": 3.09}, "its_most_stretched_bond": "Hf–N, by 4%", "bader_charge_of_the_bound_molecule_e": 0.0, "binding_energy_eV": {"r²SCAN+rVV10": -1.37, "rev-vdW-DF2": -0.8, "optB88-vdW": -1.01, "spread": "0.57 eV (42%)"}, "vibrations": "calculated", "desorption": {"log10_prefactor_per_second_at_250_C": 21.4, "log10_rate_constant_per_second": {"r²SCAN+rVV10": [5.9, 8.9, 10.8], "rev-vdW-DF2": [12.6, "at once", "at once"], "optB88-vdW": [10.1, 12.3, "at once"], "spread": [6.7, null, null]}}}, "fastest_reaction_by_r²SCAN+rVV10_at_250_C": {"equation": "HfCp(NMe₂)₃ → C₁₁H₂₂HfN₃* + H*, by C–H scission", "doubts": ["Some of these results are doubtful; see the notes after them."], "sort": "scission of one of its C–H bonds", "lengths_at_its_top_Å": {"C–H, parting": 1.83}, "bader_charge_of_the_gas's_atoms_at_its_end_e": 0.03, "reaction_energy_eV": {"r²SCAN+rVV10": -0.87, "rev-vdW-DF2": -0.5, "optB88-vdW": -0.7, "spread": "0.37 eV (43%)"}, "vibrations": "calculated", "log10_prefactor_per_second_at_250_C": 15.0, "notes_on_the_results": {"doubts": ["By r²SCAN+rVV10 at 250 °C its H could return within a second, so its rate holds only if that H is carried off."]}}, "other_reactions": [{"equation": "HfCp(NMe₂)₃ → Hf(C₅H₅)(NMe₂)₂* + NMe₂*", "doubts": ["Some of these results are doubtful; see the notes after them."], "r²SCAN+rVV10": {"reaction_energy_eV": -1.3}, "notes_on_the_results": {"doubts": ["At 250 °C its product mostly falls back.", "On its path the molecule comes near its periodic image, so the values include that contact."]}}, {"equation": "HfCp(NMe₂)₃ → Hf(NMe₂)₃* + C₅H₅*", "doubts": ["Some of these results are doubtful; see the notes after them."], "r²SCAN+rVV10": {"reaction_energy_eV": -1.75}, "notes_on_the_results": {"doubts": ["Another proposed path, which might be lower, came to nothing in DFT.", "On its path the molecule comes near its periodic image, so the values include that contact.", "Its reaction energy is that of a lower form of the product, to which no way was calculated."]}}], "notes_on_the_results": {"doubts": ["The bound molecule comes within 2.3 Å of its periodic image, so its energy includes that contact."]}}, "Si₃N₄": {"cell": "1.16 nm², 105 atoms before the gas, 1×1 k-points and 510 eV", "doubts": ["Some of these results are doubtful; see the notes after them."], "whole_molecule": {"held_by": "1 hydrogen bond between its N and the face's H", "shortest_distances_Å": {"its N to the face's H": 2.15}, "bader_charge_of_the_bound_molecule_e": 0.0, "binding_energy_eV": {"r²SCAN+rVV10": -1.09, "rev-vdW-DF2": -0.96, "optB88-vdW": -1.28, "HSE06-D3(BJ)": -1.22, "ωB97M-V": -1.21, "spread": "0.32 eV (29%)"}, "vibrations": "calculated", "desorption": {"log10_prefactor_per_second_at_250_C": 19.2, "log10_rate_constant_per_second": {"r²SCAN+rVV10": [7.5, 9.8, 11.3], "rev-vdW-DF2": [9.1, 11.1, 12.3], "optB88-vdW": [5.3, 8.0, 9.8], "HSE06-D3(BJ)": [6.1, 8.6, 10.3], "ωB97M-V": [6.1, 8.6, 10.3], "spread": [3.8, 3.1, 2.5]}}}, "fastest_reaction_by_r²SCAN+rVV10_at_250_C": {"equation": "N–H* + HfCp(NMe₂)₃ → N–Hf(C₅H₅)(NMe₂)₂* + HNMe₂", "sort": "exchange of its NMe₂ with the face's N–H", "lengths_at_its_top_Å": {"N–H, parting": 1.25, "H–N, forming": 1.35, "Hf–N, forming": 2.56}, "reaction_energy_with_the_by_product_in_the_gas_eV": {"r²SCAN+rVV10": -0.83, "rev-vdW-DF2": -0.72, "optB88-vdW": -0.96, "HSE06-D3(BJ)": -1.06, "ωB97M-V": -1.0, "spread": "0.34 eV (41%)"}, "desorption_barrier_of_the_by_product_eV": {"r²SCAN+rVV10": 0.34, "rev-vdW-DF2": 0.2, "optB88-vdW": 0.33, "HSE06-D3(BJ)": 0.26, "ωB97M-V": 0.4, "spread": "0.20 eV (59%)"}, "vibrations": "calculated", "log10_prefactor_per_second_at_250_C": 11.1}, "other_reactions": [{"equation": "N–H* + HfCp(NMe₂)₃ → N–Hf(NMe₂)₃* + CpH", "doubts": ["Some of these results are doubtful; see the notes after them."], "r²SCAN+rVV10": {"reaction_energy_with_the_by_product_in_the_gas_eV": -0.12}, "notes_on_the_results": {"doubts": ["On its path the molecule comes near its periodic image, so the values include that contact."]}}, {"equation": "HfCp(NMe₂)₃ → HfC₁₁H₂₃N₃*, with new covalent bonds", "no_result": "DFT followed it, but its top, its product or its rate was unsound, so its values are left out. As calculated it wasn't clearly faster than those that are given, though it might be."}], "notes_on_the_results": {"doubts": ["The search for poses also met a reacted state at about -1.5 eV in r²SCAN+rVV10, below the bound molecule and every product on the surface that is given. No path to it is given, so the molecule may be held more firmly than these values and rates suggest."]}}}, "inhibitor_on_the_clean_surfaces": {"Cu(111)": {"cell": "0.88 nm², 64 atoms before the gas, 4×4 k-points and 540 eV", "whole_molecule": {"held_by": "1 bond between its O and the face's Cu", "shortest_distances_Å": {"its O to the face's Cu": 2.08}, "bader_charge_of_the_bound_molecule_e": -0.04, "binding_energy_eV": {"r²SCAN+rVV10": -0.83, "rev-vdW-DF2": -0.59, "optB88-vdW": -0.7, "spread": "0.24 eV (29%)"}, "vibrations": "calculated", "desorption": {"log10_prefactor_per_second_at_250_C": 16.8, "log10_rate_constant_per_second": {"r²SCAN+rVV10": [7.9, 9.6, 10.8], "rev-vdW-DF2": [10.8, 12.0, 12.7], "optB88-vdW": [9.5, 10.9, 11.8], "spread": [2.9, 2.4, 1.9]}}}, "fastest_reaction_by_r²SCAN+rVV10_at_250_C": {"equation": "tBuCOOH → O₂CtBu* + H*, by O–H scission", "doubts": ["Some of these results are doubtful; see the notes after them."], "sort": "scission of its O–H bond", "lengths_at_its_top_Å": {"O–H, parting": 1.44}, "bader_charge_of_the_gas's_atoms_at_its_end_e": -0.95, "vibrations": "calculated", "log10_prefactor_per_second_at_250_C": 12.8, "notes_on_the_results": {"doubts": ["By r²SCAN+rVV10 at 250 °C its H could return within a second, so its rate holds only if that H is carried off."]}}, "other_reactions": [{"equation": "tBuCOOH → C₅H₉O₂* + H*, by C–H scission", "doubts": ["Some of these results are doubtful; see the notes after them."], "notes_on_the_results": {"doubts": ["Its reaction energy is that of a lower form of the product, to which no way was calculated."]}}]}, "Si₃N₄": {"cell": "1.16 nm², 105 atoms before the gas, 1×1 k-points and 540 eV", "whole_molecule": {"held_by": "1 hydrogen bond between its H and the face's N and 2 hydrogen bonds between its O and the face's H", "shortest_distances_Å": {"its H to the face's N": 1.59, "its O to the face's H": 1.98}, "its_most_stretched_bond": "O–H, by 8%", "bader_charge_of_the_bound_molecule_e": -0.09, "binding_energy_eV": {"r²SCAN+rVV10": -1.08, "rev-vdW-DF2": -0.99, "optB88-vdW": -1.14, "HSE06-D3(BJ)": -1.09, "ωB97M-V": -1.02, "spread": "0.15 eV (14%)"}, "vibrations": "calculated", "desorption": {"log10_prefactor_per_second_at_250_C": 17.9, "log10_rate_constant_per_second": {"r²SCAN+rVV10": [5.8, 8.1, 9.7], "rev-vdW-DF2": [6.8, 8.9, 10.4], "optB88-vdW": [5.1, 7.5, 9.2], "HSE06-D3(BJ)": [5.6, 8.0, 9.6], "ωB97M-V": [6.5, 8.7, 10.1], "spread": [1.7, 1.4, 1.2]}}}, "fastest_reaction_by_r²SCAN+rVV10_at_250_C": {"equation": "NH₂* + tBuCOOH → O₂CtBu* + NH₃", "sort": "condensation of its O–H with the face's N–H group", "lengths_at_its_top_Å": {"O–H, parting": 2.84, "H–N, forming": 1.02, "Si–O, forming": 1.76}, "reaction_energy_with_the_by_product_in_the_gas_eV": {"r²SCAN+rVV10": -0.66, "rev-vdW-DF2": -0.59, "optB88-vdW": -0.74, "HSE06-D3(BJ)": -0.66, "ωB97M-V": -0.71, "spread": "0.15 eV (23%)"}, "the_same_with_the_product_settled_to_a_lower_form_which_the_rates_do_not_use_eV": {"r²SCAN+rVV10": -0.81, "rev-vdW-DF2": -0.72, "optB88-vdW": -0.88, "HSE06-D3(BJ)": -0.81, "ωB97M-V": -0.85, "spread": "0.16 eV (20%)"}, "desorption_barrier_of_the_by_product_eV": {"r²SCAN+rVV10": 0.42, "rev-vdW-DF2": 0.35, "optB88-vdW": 0.4, "HSE06-D3(BJ)": 0.42, "ωB97M-V": 0.41, "spread": "0.07 eV (17%)"}, "vibrations": "calculated", "log10_prefactor_per_second_at_250_C": 13.1}, "other_reactions": [{"equation": "tBuCOOH → O₂CtBu* + H*, by O–H scission, opening one of the face's Si–N bonds", "notes_on_the_results": {"doubts": ["At 250 °C its product mostly falls back."]}}]}}, "inhibitor_layers": {"Cu(111)": {"form": "a layer of C₅H₉O₂ from tBuCOOH, held by O–Cu bonds (tBuCOOH → C₅H₉O₂* + ½ H₂)", "molecules_in_the_cell": 5, "molecules_per_nm2": 3.4, "height_Å": 5.7, "bonds_to_the_face": {"O–Cu": {"for_each_molecule": 2.0, "mean_Å": 1.98}}, "share_of_the_face_hidden_from_above": 0.88, "widest_opening_from_above_Å": 1.9, "widest_opening_with_one_missing_Å": 3.7, "energy_of_adding_the_first_eV": {"r²SCAN+rVV10": -0.93, "rev-vdW-DF2": -0.63, "optB88-vdW": -0.78, "spread": "0.30 eV (32%)"}, "loss_by_heat": {"equation": "C₅H₉O₂* → C₅H₉O* + O*", "doubts": ["An acid's layer on a metal may also decompose by C–H scission, which wasn't searched, and so may go far sooner than this.", "Some of these results are doubtful; see the notes after them."], "reaction_energy_eV": {"r²SCAN+rVV10": 1.45, "rev-vdW-DF2": 1.62, "optB88-vdW": 1.66, "spread": "0.21 eV (14%)"}, "vibrations": "calculated and estimated", "log10_rate_of_crossing_its_top_per_molecule_per_second": {"r²SCAN+rVV10": [-7.3, -3.4, -0.7], "rev-vdW-DF2": [-7.8, -3.8, -1.1], "optB88-vdW": [-8.4, -4.3, -1.5], "spread": [1.1, 0.9, 0.8]}, "notes_on_the_results": {"doubts": ["By r²SCAN+rVV10 at 250 °C its product mostly falls back, so its rate of crossing is an upper limit on its decomposing by this path.", "In C₅H₉O₂* → C₅H₉O* + O* nothing was followed to the gas. Its products lie where the path ended, which may be far above their lowest places. So the molecule may decompose nearly as fast as it crosses that top."]}}, "loss_by_H₂O": {"equation": "C₅H₉O₂* + H₂O → tBuCOOH + OH*", "doubts": ["Some of these results are doubtful; see the notes after them."], "note": "In r²SCAN+rVV10 its top is crossed far faster than this, and the rate is set by the escape of what leaves.", "reaction_energy_with_the_by_product_adsorbed_eV": {"r²SCAN+rVV10": -0.39, "rev-vdW-DF2": -0.25, "optB88-vdW": -0.31, "spread": "0.14 eV (36%)"}, "reaction_energy_with_the_by_product_in_the_gas_eV": {"r²SCAN+rVV10": 0.64, "rev-vdW-DF2": 0.51, "optB88-vdW": 0.76, "spread": "0.25 eV (39%)"}, "vibrations": "calculated", "log10_rate_per_molecule_per_second": {"r²SCAN+rVV10": [-2.0, 1.3, 2.3], "rev-vdW-DF2": [1.3, 2.6, 3.3], "optB88-vdW": [-2.0, 0.1, 1.3], "spread": [3.3, 2.5, 2.0]}, "notes_on_the_results": {"doubts": ["A stretch of its way has no located saddle, and a higher one may lie there."]}}}, "Si₃N₄": {"form": "a layer of C₅H₉O₂ from tBuCOOH, held by O–Si bonds, in place of some of the face's NH₂ (tBuCOOH + NH₂* → C₅H₉O₂* + NH₃)", "molecules_in_the_cell": 4, "molecules_per_nm2": 3.4, "height_Å": 4.2, "bonds_to_the_face": {"O–Si": {"for_each_molecule": 1.0, "mean_Å": 1.69}}, "hydrogen_bonds": {"the face's N–H to its O": {"for_each_molecule": 0.5, "mean_Å": 2.23}}, "share_of_the_face_hidden_from_above": 0.94, "widest_opening_from_above_Å": 0.9, "widest_opening_with_one_missing_Å": 4.2, "face's_protons_left_in_the_cell": {"N–H": 7}, "energy_of_adding_the_first_eV": {"r²SCAN+rVV10": -0.86, "rev-vdW-DF2": -0.8, "optB88-vdW": -0.97, "HSE06-D3(BJ)": -0.87, "ωB97M-V": -0.93, "spread": "0.17 eV (20%)"}, "loss_by_heat": {"equation": "C₅H₉O₂* + H* → tBuCOOH", "doubts": ["Some of these results are doubtful; see the notes after them."], "reaction_energy_with_the_by_product_in_the_gas_eV": {"r²SCAN+rVV10": 3.91, "rev-vdW-DF2": 3.59, "optB88-vdW": 3.92, "HSE06-D3(BJ)": 3.92, "ωB97M-V": 4.08, "spread": "0.49 eV (13%)"}, "vibrations": "calculated", "log10_rate_per_molecule_per_second": {"r²SCAN+rVV10": [-26.4, -17.7, -12.0], "rev-vdW-DF2": [-22.6, -14.9, -10.0], "optB88-vdW": [-26.6, -17.9, -12.0], "HSE06-D3(BJ)": [-26.6, -17.9, -12.2], "ωB97M-V": [-28.5, -19.4, -13.2], "spread": [5.9, 4.5, 3.2]}, "notes_on_the_results": {"doubts": ["One of its bonds parts where no saddle was located, so its saddle is that of another stage.", "The layer is crowded, in that its weakest molecule gains 0.5 eV less than a lone one in r²SCAN+rVV10. Any one molecule's loss can relieve that, so a fast loss may only thin the layer."]}}, "loss_by_H₂O": {"equation": "C₅H₉O₂* + H₂O → tBuCOOH + OH*", "doubts": ["Some of these results are doubtful; see the notes after them."], "reaction_energy_with_the_by_product_in_the_gas_eV": {"r²SCAN+rVV10": 0.04, "rev-vdW-DF2": 0.0, "optB88-vdW": 0.23, "HSE06-D3(BJ)": 0.06, "ωB97M-V": 0.18, "spread": "0.23 eV"}, "vibrations": "calculated", "log10_rate_per_molecule_per_second": {"r²SCAN+rVV10": [-5.9, -4.7, -3.8], "rev-vdW-DF2": [-7.0, -5.6, -4.6], "optB88-vdW": [-6.9, -5.5, -4.5], "HSE06-D3(BJ)": [-8.5, -6.7, -5.6], "ωB97M-V": [-7.5, -6.0, -4.9], "spread": [2.6, 2.0, 1.8]}, "notes_on_the_results": {"doubts": ["A stretch of its way has no located saddle, and a higher one may lie there.", "The layer is crowded, in that its weakest molecule gains 0.5 eV less than a lone one in r²SCAN+rVV10. Any one molecule's loss can relieve that, so a fast loss may only thin the layer."]}}}}, "precursor_on_a_full_layer": {"Cu(111)": {"cell": "1.48 nm², with 188 atoms in the slab and its layer, 2×2 k-points and a cutoff of 540 eV", "not_searched": ["The clean face's reaction HfCp(NMe₂)₃ → Hf(NMe₂)₃* + C₅H₅* wasn't searched here."], "whole_molecule": {"held_by": "no bond or hydrogen bond, going by distances", "shortest_distances_Å": {"its H to an inhibitor's H": 2.21}, "height_of_its_Hf_above_the_undisturbed_layer's_highest_heavy_atom_Å": 3.9, "bader_charge_of_the_bound_molecule_e": 0.01, "binding_energy_eV": {"r²SCAN+rVV10": -0.62, "rev-vdW-DF2": -0.57, "optB88-vdW": -0.84, "spread": "0.27 eV (44%)"}, "vibrations": "estimated", "desorption": {"log10_rate_constant_per_second": {"r²SCAN+rVV10": ["at once", "at once", "at once"], "rev-vdW-DF2": ["at once", "at once", "at once"], "optB88-vdW": [10.4, 12.1, "at once"]}}}, "fastest_reaction_by_r²SCAN+rVV10_at_250_C": {"equation": "HfCp(NMe₂)₃ → C₁₁H₂₂HfN₃* + H*, by C–H scission", "doubts": ["Some of these results are doubtful; see the notes after them."], "sort": "scission of one of its C–H bonds", "lengths_at_its_top_Å": {"C–H, parting": 1.87}, "reaction_energy_eV": {"r²SCAN+rVV10": 0.32, "rev-vdW-DF2": 0.62, "optB88-vdW": 0.23, "spread": "0.39 eV (122%)"}, "vibrations": "estimated", "log10_prefactor_per_second_at_250_C": 11.4, "notes_on_the_results": {"doubts": ["By r²SCAN+rVV10 at 250 °C its H could return within a second, so its rate holds only if that H is carried off.", "Its saddle wasn't followed down to the reactants and the products.", "Its product has a HfC₁₁H₂₂N₃ with no bond to the face or the layer. Whether that would stay wasn't calculated.", "The search moved inhibitors by up to 3.0 Å across the face, and the energies include that. No barrier to those moves was calculated, so the layer may block more than this shows."]}}, "other_reactions": [{"equation": "[C₅H₉O₂]* + HfCp(NMe₂)₃ → NMe₂* + [C₅H₉O₂]Hf(C₅H₅)(NMe₂)₂*, where the inhibitor's group is in square brackets", "doubts": ["Its way in between the inhibitors wasn't followed all the way from the gas, and may have a higher point.", "Some of these results are doubtful; see the notes after them."], "r²SCAN+rVV10": {"reaction_energy_eV": -0.08}, "notes_on_the_results": {"doubts": ["Its saddle wasn't followed down to the reactants and the products.", "The search drew one of the face's own Cu atoms 2.0 Å up, and the energies include that. No barrier to that was calculated."]}}]}, "Si₃N₄": {"cell": "1.16 nm², with 157 atoms in the slab and its layer, 1×1 k-points and a cutoff of 540 eV", "not_searched": ["The clean face's reaction HfCp(NMe₂)₃ → HfC₁₁H₂₃N₃*, with new covalent bonds wasn't searched here.", "The clean face's reaction N–H* + HfCp(NMe₂)₃ → N–Hf(NMe₂)₃* + CpH wasn't searched here."], "whole_molecule": {"held_by": "no bond or hydrogen bond, going by distances", "shortest_distances_Å": {"its Hf to an inhibitor's H": 3.39}, "height_of_its_Hf_above_the_undisturbed_layer's_highest_heavy_atom_Å": 2.8, "bader_charge_of_the_bound_molecule_e": 0.01, "binding_energy_eV": {"r²SCAN+rVV10": -0.75, "rev-vdW-DF2": -0.67, "optB88-vdW": -0.99, "HSE06-D3(BJ)": -0.75, "ωB97M-V": -0.88, "spread": "0.32 eV (43%)"}, "vibrations": "estimated", "desorption": {"log10_prefactor_per_second_at_250_C": 19.1, "log10_rate_constant_per_second": {"r²SCAN+rVV10": [11.5, 13.0, "at once"], "rev-vdW-DF2": [12.4, "at once", "at once"], "optB88-vdW": [8.6, 10.6, 12.0], "HSE06-D3(BJ)": [11.5, 13.0, "at once"], "ωB97M-V": [10.0, 11.8, 12.9], "spread": [3.8, null, null]}}}}}, "precursor_on_a_layer_with_one_molecule_missing": {"Cu(111)": {"cell": "1.48 nm², with 172 atoms in the slab and its layer, 2×2 k-points and a cutoff of 540 eV", "doubts": ["Some of these results are doubtful; see the notes after them."], "not_searched": ["The clean face's reaction HfCp(NMe₂)₃ → Hf(NMe₂)₃* + C₅H₅* wasn't searched here.", "The products of scission of its Hf–NMe₂ bond didn't keep their bonds as DFT relaxed them."], "whole_molecule": {"held_by": "no bond or hydrogen bond, going by distances", "shortest_distances_Å": {"its C to the face's Cu": 2.66}, "height_of_its_Hf_above_the_undisturbed_layer's_highest_heavy_atom_Å": 0.2, "bader_charge_of_the_bound_molecule_e": 0.08, "binding_energy_eV": {"r²SCAN+rVV10": -1.33, "rev-vdW-DF2": -0.93, "optB88-vdW": -1.39, "spread": "0.46 eV (35%)"}, "vibrations": "estimated", "desorption": {"log10_prefactor_per_second_at_250_C": 19.1, "log10_rate_constant_per_second": {"r²SCAN+rVV10": [4.7, 7.4, 9.3], "rev-vdW-DF2": [9.4, 11.3, 12.5], "optB88-vdW": [3.9, 6.8, 8.8], "spread": [5.5, 4.5, 3.7]}}}, "fastest_reaction_by_r²SCAN+rVV10_at_250_C": {"equation": "HfCp(NMe₂)₃ → C₁₁H₂₂HfN₃* + H*, by C–H scission", "doubts": ["Some of these results are doubtful; see the notes after them."], "sort": "scission of one of its C–H bonds", "lengths_at_its_top_Å": {"C–H, parting": 1.71}, "reaction_energy_eV": {"r²SCAN+rVV10": -0.85, "rev-vdW-DF2": 0.01, "optB88-vdW": -0.33, "spread": "0.86 eV (101%)"}, "vibrations": "estimated", "log10_prefactor_per_second_at_250_C": 11.7, "notes_on_the_results": {"doubts": ["By r²SCAN+rVV10 at 250 °C its H could return within a second, so its rate holds only if that H is carried off.", "Its saddle wasn't followed down to the reactants and the products.", "The search moved inhibitors by up to 2.6 Å across the face, and the energies include that. No barrier to those moves was calculated, so the layer may block more than this shows."]}}, "other_reactions": [{"equation": "[C₅H₉O₂]* + HfCp(NMe₂)₃ → NMe₂* + [C₅H₉O₂]Hf(C₅H₅)(NMe₂)₂*, where the inhibitor's group is in square brackets", "doubts": ["Some of these results are doubtful; see the notes after them."], "r²SCAN+rVV10": {"reaction_energy_eV": -1.24}, "notes_on_the_results": {"doubts": ["Its product is a neutral HfC₁₄H₂₆N₂O₂ with no bond to the face or the layer, which could desorb. That wasn't calculated, so its rate isn't that of anything's staying, and leaves out any escape before that product falls back."]}}], "notes_on_the_results": {"doubts": ["The search moved inhibitors by up to 2.3 Å across the face, and the energies include that. No barrier to those moves was calculated, so the layer may block more than this shows."]}}, "Si₃N₄": {"cell": "1.16 nm², with 144 atoms in the slab and its layer, 1×1 k-points and a cutoff of 540 eV", "not_searched": ["The clean face's reaction HfCp(NMe₂)₃ → HfC₁₁H₂₃N₃*, with new covalent bonds wasn't searched here.", "The clean face's reaction N–H* + HfCp(NMe₂)₃ → N–Hf(NMe₂)₃* + CpH wasn't searched here."], "whole_molecule": {"held_by": "no bond or hydrogen bond, going by distances", "shortest_distances_Å": {"its H to an inhibitor's H": 2.07}, "height_of_its_Hf_above_the_undisturbed_layer's_highest_heavy_atom_Å": 1.8, "bader_charge_of_the_bound_molecule_e": 0.01, "binding_energy_eV": {"r²SCAN+rVV10": -0.82, "rev-vdW-DF2": -0.77, "optB88-vdW": -1.15, "HSE06-D3(BJ)": -0.86, "ωB97M-V": -0.92, "spread": "0.38 eV (46%)"}, "vibrations": "estimated", "desorption": {"log10_prefactor_per_second_at_250_C": 19.1, "log10_rate_constant_per_second": {"r²SCAN+rVV10": [10.7, 12.3, "at once"], "rev-vdW-DF2": [11.3, 12.8, "at once"], "optB88-vdW": [6.8, 9.1, 10.7], "HSE06-D3(BJ)": [10.2, 11.9, 13.0], "ωB97M-V": [9.5, 11.3, 12.6], "spread": [4.5, 3.7, null]}}}}}, "comparison": {"about": "These are calculated steps on ideal slabs, and no forecast of whether or where a film grows, even where the methods agree. A rule that we built on such steps called 22 of 50 published cases of selective deposition rightly (44%), where always saying “no selectivity” gets 25. What follows comes from the same states as the rates above. The precursor's uptake is how often an empty site gains it for at least a second. Where the bound molecule stays that long, every collision is assumed to count, less any that a calculated saddle before that state turns back. Otherwise it's the collisions times the chance of its likeliest reaction that leaves its central atom there. It has a range where a product can fall back or carry that atom off, or where the whole molecule, if it ignored its neighbours, would fill most sites but leaves within a second, as the further step that uses that state up takes a second or no time. Where r²SCAN+rVV10 has a by-product leave within that second, its calculated exit is the further step, and gives no range. By our own criterion the inhibitor stays where a lone molecule takes the layer's form within 100 s at 100 Pa, and then can't return to the gas within a second. A form that loses an H to a metal, or an acidic one to a bare metallic nitride's N or a metal's adsorbed O (whose hop to the metal is assumed), stays instead unless it's over 0.2 eV uphill in free energy, with that H adsorbed or gone as H₂ at 0.1 Pa, and always where we lack the H's energy. The layer is then taken to be complete, unless heat removes one of its molecules, or takes one over the top of a scission on a metal (other than a β hydrogen's), within a second, which may only thin it, and the precursor then has no rate. Nor has it where a form that wouldn't last crosses such a top, or loses one of two fragments other than H, sooner than it returns to the gas. Otherwise, where no form stays the surface is taken to be clean, though a few molecules may still break there, and where only another form does, whose layer wasn't calculated, the precursor has no rate. A layer is full by our own cut-off on what a further molecule gains, and a missing molecule's site is as it was before the inhibitor came. Further bonds, cross-links and reactions of a molecule's leftover ligands are left out, and only a few sorts of loss were searched. A form that has given off a by-product is assumed not to return, though on a hydroxylated oxide it might, by taking a neighbouring OH's proton.", "the_inhibitor's_fate": {"Cu(111)": {"note": "These leave out a possible way of decomposing, which wasn't searched.", "r²SCAN+rVV10": ["stays", "stays", "stays"], "rev-vdW-DF2": ["stays", "stays", "stays but may not fill its layer"], "optB88-vdW": ["stays", "stays", "stays"]}, "Si₃N₄": {"r²SCAN+rVV10": ["stays", "stays", "stays"], "rev-vdW-DF2": ["stays", "stays", "stays"], "optB88-vdW": ["stays", "stays", "stays"], "HSE06-D3(BJ)": ["stays", "stays", "stays"], "ωB97M-V": ["stays", "stays", "stays"]}}, "log10_of_the_precursor's_uptake_on_Cu(111)_over_that_on_Si₃N₄": {"without the inhibitor": {"r²SCAN+rVV10": [2.6, 3.5, 3.6], "rev-vdW-DF2": [3.2, 2.9, 2.7], "optB88-vdW": [1.0, 1.7, 1.7], "spread": [2.2, 1.8, 1.9]}}, "at_250_C": {"the inhibitor": "By r²SCAN+rVV10, on Cu(111) the inhibitor stays, and on Si₃N₄ it stays. On Cu(111) the layer's form lasts only if the H that it loses is carried off. On Cu(111) H₂O removes a better-held molecule of the layer in very roughly 10^-1 s (C₅H₉O₂* + H₂O → tBuCOOH + OH*, +0.6 eV). What that leaves can differ from the calculated gap. On Cu(111) the layer may decompose far sooner than calculated, by a scission that wasn't searched.", "without the inhibitor": "By r²SCAN+rVV10, on Cu(111) the precursor is taken up by reacting (HfCp(NMe₂)₃ → C₁₁H₂₂HfN₃* + H*, by C–H scission), at about 10^4 s⁻¹. On Cu(111) that holds only if the H that it loses doesn't return, which is unlikely unless it reacts further, as the step is uphill in free energy even with that H gone as H₂. On Si₃N₄ the precursor is taken up by reacting (N–H* + HfCp(NMe₂)₃ → N–Hf(C₅H₅)(NMe₂)₂* + HNMe₂), at about 10^0 s⁻¹. On Si₃N₄ a reaction whose path wasn't found could be faster. Its calculated uptake is at least tenfold faster on Cu(111) by all 3 methods. It's over 1 s⁻¹ on both by r²SCAN+rVV10 and optB88-vdW."}}, "run_times": {"about": "Measured hours of all the calculations that this pair draws on, most of which other records share. A card is a GPU.", "programs": ["dft", "dft", "PET-MAD-S 1.6.0", "dft-python", "simple-dftd3 1.7"], "r²SCAN+rVV10": {"core_hours": 2596.98, "card_hours": 0.26}, "rev-vdW-DF2": {"core_hours": 284.25}, "optB88-vdW": {"core_hours": 305.16}, "HSE06-D3(BJ)": {"core_hours": 18.61, "card_hours": 0.16}, "ωB97M-V": {"core_hours": 83.99, "card_hours": 0.3}, "searches, and other runs": {"core_hours": 1296.24, "card_hours": 0.32}}}